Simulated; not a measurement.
{"formula": "K4U5O15(TeO3)2", "space_group": "P-1", "property": "band gap", "method": {"name": "HSE06, without phonons or spin–orbit coupling, but for the values that name the coupling", "program": "dft"}, "notes": ["The change that spin–orbit coupling makes to the gap is from HSE06 made self-consistent with it.", "HSE06's band edges weren't searched for again with the coupling, so its gap with that may really be narrower.", "Coordinates of k are in the reciprocal axes of the conventional cell."], "caution": "The crystal's structure or ground state is in some doubt; see the notes after the results.", "structure": {"cell": {"a": 6.952, "b": 7.137, "c": 11.455, "alpha": 99.78, "beta": 94.39, "gamma": 100.15}, "sites": [["K", "2i", 0.3017, 0.1604, 0.7332], ["K", "2i", 0.4379, 0.7059, 0.9157], ["U", "1a", 0, 0, 0], ["U", "2i", 0.126, 0.5696, 0.1803], ["U", "2i", 0.2241, 0.1242, 0.3153], ["Te", "2i", 0.3189, 0.6821, 0.4846], ["O", "1c", 0, 0.5, 0], ["O", "2i", 0.0089, 0.8707, 0.6235], ["O", "2i", 0.0832, 0.8755, 0.1625], ["O", "2i", 0.1164, 0.4738, 0.7649], ["O", "2i", 0.1319, 0.2468, 0.1514], ["O", "2i", 0.2367, 0.8249, 0.3738], ["O", "2i", 0.2477, 0.0089, 0.9513], ["O", "2i", 0.2926, 0.4715, 0.3571], ["O", "2i", 0.3765, 0.6163, 0.1331], ["O", "2i", 0.4115, 0.2292, 0.5094], ["O", "2i", 0.468, 0.1231, 0.266]], "relaxed_in": "r²SCAN", "starting_structure": "a calculated one from the Materials Project"}, "values": {"band_gap_eV": 3.78, "gap_type": "indirect, but nearly direct", "valence_top_at": "Γ", "conduction_bottom_at": "zone-boundary point k = (0, 0.5, 0)", "least_direct_gap_eV": 3.8, "least_direct_gap_at": "Γ", "band_gap_with_spin_orbit_eV": 3.34, "gap_type_with_spin_orbit": "indirect", "least_direct_gap_with_spin_orbit_eV": 3.44}, "ground_state": {"method": "r²SCAN", "program": "dft", "energy_above_hull_meV_per_atom": 0, "band_gap_eV": 2.08, "band_gap_with_spin_orbit_eV": 1.71, "magnetic_order": "none"}, "notes_on_the_results": {"notes": ["A uranyl group also absorbs light from about 2.5 eV (Skrodzki et al., 2018, Sci. Rep. 8, 11629), by an excitation within the group, which a band gap leaves out.", "The remaining notes are on the crystal's structure and ground state.", "The ground state's band edges weren't searched for again with spin–orbit coupling, so its gap with that may be too wide."]}, "run_times": {"this_property": ["HSE06 single point with band energies (32 atoms, 18 k-points, bands at 6 k-points): 5.8 min on 32 vCPUs (AMD EPYC).", "HSE06 single point (32 atoms, 8 k-points): 3.0 min on 16 vCPUs (AMD EPYC).", "HSE06+SOC single point (32 atoms, 8 k-points): 10 min on 32 vCPUs (AMD EPYC).", "Together these used 9.5 vCPU-hours."]}}